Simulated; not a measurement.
{"formula": "KTlRuO4", "space_group": "P-1", "property": "refractive index and optical absorption", "method": {"name": "r²SCAN+rVV10 by independent particles, moved to HSE06's gap, without excitons, local fields, phonons or spin–orbit coupling", "program": "dft", "known_error": "We have no test on magnets, and in our tests on 54 other crystals with direct gaps over 1.2 eV, it missed the refractive index measured below the gap by 3% on average."}, "notes": ["Spin–orbit coupling, which is left out, may change the gap and this spectrum.", "The onsets share the error of HSE06's gap. In our one test on a magnet of a 4d or 5d metal HSE06's gap was about 2 eV wider than the measured one, and in 44 magnetic insulators of 3d metals it missed by 0.7 eV on average.", "Coordinates of k are in the reciprocal axes of the conventional cell.", "The remaining notes are on the crystal's structure and ground state.", "Without a U, the gap in r²SCAN+rVV10 of a compound with moments on an open d shell can be several times too narrow.", "The magnetic orders were compared without spin–orbit coupling, which is strong on Ru, and can change which is lowest.", "r²SCAN+rVV10 can choose the wrong magnetic order, or give one to a crystal that really has none."], "caution": "Some of these results are doubtful; see the notes after them.", "values": {"refractive_index_at_long_wavelengths": 2.31, "electronic_permittivity": 5.34, "refractive_index_at_589_nm": 2.61, "refractive_index_at_589_nm_by_polarisation": {"at 22° from c": 2.38, "at 19° from b": 2.67, "at 43° from a": 2.75}, "birefringence_at_long_wavelengths": 0.185, "birefringence_at_589_nm": 0.37, "abbe_number": null, "onset_of_direct_absorption_at_1_per_μm_eV": 2.3, "onset_above_band_gap_eV": 0.1, "onset_of_direct_absorption_at_10_per_μm_eV": 2.36, "direct_absorption_at_589_nm_per_μm": 0, "efficiency_of_an_ideal_solar_cell_0.5_μm_thick_by_direct_absorption_percent": 15.3}, "structure": {"cell": {"a": 5.878, "b": 6.726, "c": 7.025, "alpha": 100.94, "beta": 114.12, "gamma": 105.05}, "sites": [["K", "2i", 0.0838, 0.2623, 0.3662], ["Tl", "2i", 0.3944, 0.2554, 0.019], ["Ru", "2i", 0.2588, 0.7848, 0.3139], ["O", "2i", 0.0681, 0.392, 0.7356], ["O", "2i", 0.1328, 0.8738, 0.0854], ["O", "2i", 0.3447, 0.9701, 0.5804], ["O", "2i", 0.4047, 0.5874, 0.2971]], "relaxed_in": "r²SCAN+rVV10", "starting_structure": "a calculated one from the Alexandria database"}, "ground_state": {"method": "r²SCAN+rVV10", "program": "dft", "energy_above_hull_meV_per_atom": 52, "magnetic_order": "antiferromagnetic"}, "notes_on_the_results": {"notes": ["Every transition is moved up by 1.21 eV, which makes the least direct gap 2.30 eV, as in HSE06. The band gap in HSE06 is 2.20 eV, and without phonons nothing is absorbed between the two.", "The transition across r²SCAN+rVV10's least direct gap, at a point near k = (−0.43, 0.22, 0.28), is forbidden or nearly so: its Kane energy 2|p|²/m is under 0.01 eV. No transition at that point up to 3.0 eV higher has a mean Kane energy of 1 eV. But absorption is strong just above that gap, so the transition across the least direct gap doesn't describe the edge.", "The polarisations' onsets lie close together: their spread, from where one reaches 1 per μm to where all do, is 0.01 eV.", "Up to 9 eV, the mean ε₂, smoothed by 0.1 eV, has peaks of 4.9 at 2.6 eV, 5.9 at 4.0 eV, 7.0 at 6.5 eV and 5.7 at 7.6 eV.", "The mean index rises by 0.7198 from 656 to 486 nm, for an Abbe number of 2.2, which doesn't count, since the crystal absorbs at or near those wavelengths.", "Sunlight (AM1.5G) offers 10.6 mA/cm² above the band gap of 2.20 eV, of which a film 500 nm thick on a mirror, with no reflection at its front, absorbs 8.8 by direct transitions. With only the radiative loss of a perfect absorber with that gap, a film's efficiency would be 15.3%. That is as uncertain as the absorption near the edge.", "The shift exceeds the gap that it corrects, so the strength of the absorption near the edge is uncertain. Where that absorption is strong, the index is uncertain too, even at long wavelengths. In a magnet one shift for all transitions is crude, and those within an ion's own shell, which colour many such crystals, are missing. With Tl, spin–orbit coupling could lower the edge by anything from almost nothing to about 1.2 eV, and no value from this spectrum is corrected for that. If p, d or f levels of Tl form a band edge, spin–orbit coupling mixes them, which can brighten a weak or forbidden transition, though not one that parity forbids.", "The remaining notes are on the crystal's structure and ground state.", "The crystal's relaxation began in space group P2_1/m with 14 atoms in the primitive cell, and didn't keep that symmetry.", "The pattern of the opposed spins is in doubt, since the order that was lowest in rougher runs seems to lack a change of structure by which the ground state gained."]}, "run_times": {"this_property": ["HSE06 single point with band energies (14 atoms, 36 k-points, bands at 10 k-points, spin-polarised): 82 s on 16 vCPUs (Intel Xeon).", "r²SCAN+rVV10 single point with independent-particle optics (14 atoms, 210 k-points, 120 bands, k·p interpolation between the k-points, spin-polarised): 2.5 min on 16 vCPUs (Intel Xeon).", "r²SCAN+rVV10 single point with independent-particle optics (14 atoms, 210 k-points, 1 k-point for the optics, 30 empty bands, spin-polarised): 2.0 min on 16 vCPUs (Intel Xeon).", "Together these used 94 vCPU-minutes."]}}